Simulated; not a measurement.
{"subject": "SiGe with Zn on 3.12% of the Ge sites (7.3×10²⁰ cm⁻³)", "series": ["Dopants on 3.12% of the Ge sites of SiGe (7.3×10²⁰ cm⁻³)", "Zn on Ge in SiGe"], "host": {"name": "SiGe", "space_group": "F-43m", "conventional_vectors_ang": {"a": [5.547, 0.0, 0.0], "b": [0.0, 5.547, 0.0], "c": [0.0, 0.0, 5.547]}, "about": "Its lattice was relaxed beforehand in our DFT code, with r²SCAN. It's an ordered model of an alloy whose real crystals are usually disordered.", "conduction_edge_at": "0.83 of the way from Γ to X", "valence_edge_at": "Γ"}, "cell": {"about": "One neutral dopant in a periodic cell with the undoped lattice, so the dopants form an ordered array, all of them substitutional, with no pairs, clusters or compensating defects. It doesn't show whether so much can be dissolved, or how much of it would be active in a real sample. In particular, one neutral dopant can't form a negative DX centre by taking another's electron.", "formula": "Ge31Si32Zn", "nearest_dopants_apart_ang": 11.1, "vectors_ang": [[11.094, 0.0, 0.0], [0.0, 11.094, 0.0], [0.0, 0.0, 11.094]]}, "structure": {"method": "r²SCAN in VASP 6.6.1 (our patched build), on a k-mesh of 3×3×3, through Γ, with our own optimiser. PBEsol first relaxed 6 starts with no symmetry in a cell of 64 atoms: the dopant on its site, with its neighbours moved out or in, with a bond broken in either of two ways, and shaken. r²SCAN then relaxed the lowest few there, each with the symmetry that it nearly had, and the best once more with no symmetry and a bond stretched. A form with less symmetry is taken only if it's lower by about 0.03 eV. In r²SCAN, a dopant whose valence differs from the replaced atom's began with a moment, and unless one is given lost it, or was lower without it. A hybrid's own relaxation, which wasn't run, might trap a carrier that this leaves free.", "site": "Ge site, beside 4 Si", "point_group": "-43m", "keeps_the_site's_symmetry": true, "dopant's_move_ang": 0.0, "bonds_ang": ["Si 2.364", "Si 2.364", "Si 2.364", "Si 2.364"], "the_replaced_atom's_bonds_ang": ["Si 2.402", "Si 2.402", "Si 2.402", "Si 2.402"], "atoms_near_the_dopant_ang": ["Zn 0.000 0.000 0.000", "Si -1.365 -1.365 1.365", "Si -1.365 1.365 -1.365", "Si 1.365 -1.365 -1.365", "Si 1.365 1.365 1.365", "Ge 0.014 2.767 2.767", "Ge -0.014 2.767 -2.767", "Ge -0.014 -2.767 2.767", "Ge 0.014 -2.767 -2.767", "Ge 2.767 0.014 2.767", "Ge 2.767 -0.014 -2.767", "Ge 2.767 2.767 0.014", "Ge 2.767 -2.767 -0.014", "Ge -2.767 -0.014 2.767", "Ge -2.767 0.014 -2.767", "Ge -2.767 2.767 -0.014", "Ge -2.767 -2.767 0.014"]}, "lattice_strain": {"method": "r²SCAN in VASP 6.6.1 (our patched build): the doped cell's stress, less the undoped cell's and corrected for the plane waves' cutoff and the forces left on its atoms, over the host's stiffness. This is the strain that would free the cell, to first order, averaged over the dopant's orientations. It includes the free carriers' own effect. The bands below are at the undoped lattice, and the gap's further change is the undoped host's under this strain, in r²SCAN.", "known_error": "Against measured lattices, for 17 dopants in Si, Ge, diamond, GaAs, GaSb and two oxides, the median error in the strain over the dopants' density was 0.25 Å³, or 9%, with every sign right, which passed our check. In those oxides, Nb's in SrTiO₃ was 1% too large, and Sn's in In₂O₃ 37% too small. It has no layered host.", "mean_linear_strain_percent": -0.017, "linear_strain_over_the_dopants'_density_ang3": -0.23, "gap's_further_change_eV": -0.001}, "bands": {"method": "Each method is a self-consistent run in VASP 6.6.1 (our patched build) on the structure above, with a Gaussian smearing of 0.08 eV and no spin–orbit coupling. Our own script unfolds its orbitals by projecting them on the host's Bloch states. A doped cell's band edge is where most of the weight of the host's edge state has gone, so the dopant's own states may lie in the gap beyond it. Where the dopant splits degenerate states, an edge or valley is the mean of those that fold onto one k-point of the cell. Changes are from the same cell with no dopant, and an edge's own shift is against the mean potential at the cores of the host's atoms beyond the dopant's neighbours. A share on an atom is that of the weight within all the atoms' spheres. Carriers count as free where over half of their orbital (or 35%, if that gives a whole number of them) lies on the host's few states nearest the edge, or nearly all on its nearest dozen, and the edge itself holds some. Two filled orbitals that share one such state evenly count as one. The plane waves reach 430 eV, with the PAW files Ge_GW, Si_GW and Zn_GW. The undoped host's Fermi surface for that many carriers comes from fine k-meshes of its primitive cell, in the same method, at 0 K, and gives the rigid bands' values. The unfolded band's shift and slope at 4 pairs of k-points then give the values with the dopant, and those with the same carriers in a uniform background in its place. Those points lie away from the array's Bragg planes, on HSE06's surface for the nearest of 0.5, 1, 2 or 3 carriers in the cell. An ordered array also slows an orbital just by mixing in the host's states that it folds nearby, as a random alloy wouldn't. So the slope is divided by that which the same mixture of up to 14 of the nearest would have in the rigid bands. The Fermi level and the edges keep the array's repulsion between those states, except among nearly level ones, whose mean is taken. The optical mass is ne²/ε₀ωp², with ωp unscreened, so a measured plasma edge lies lower by about √ε∞. It has no enhancement by phonons. None of these functionals has the carriers' dynamical screening, which narrows a real doped crystal's gap, and only the hybrid has part of their exchange. The array folds host states near the valence edge onto each other, and the dopant's self-consistent potential mixes them. The scattering potential is the root-mean-square matrix element between those that first become nearly level, about 0.34 eV from the edge and 0.57 Å⁻¹ apart, times the cell's volume. Where a second band is nearly level at the same wavevector, the mean includes the element with it too, which may be zero by symmetry. In the Born approximation the rate of scattering between them goes as its square. It isn't a mobility, and says nothing of scattering between other states. It's left out where the dopant mixes them strongly with further levels.", "known_error": "The masses missed our check against measured plasma energies: for 10 pairs of host and dopant, HSE06's median error was 32%, and the meta-GGAs' 19 to 34%. In HSE06, Mo in In₂O₃ got no mass, and counts as a miss. P in Ge was within 1%, Sn in In₂O₃ about 10% too light, C in GaAs 45% too heavy, and Nb in SrTiO₃ 65% too light. Two labs' masses for Al in ZnO themselves differ by a factor of 1.8. The rise of the absorption edge, or of the Fermi level over the valence edge, missed our check: for 10 donors in oxides and GaN, HSE06's was always above the measured one, by a median of 0.24 eV, or 82%, and the meta-GGAs' by 0.23 to 0.29 eV. It had the right order in 39 of the 41 pairs of one lab's samples that differ by over 0.05 eV. The gap's narrowing by carriers missed our check: for Si in β-Ga₂O₃ and Zn in GaAs, HSE06 gave only about 12% of that inferred from measurements, and the meta-GGAs about 5%. In our tests on F in ZnO and Al in Si, a cutoff of 620 eV with finer grids moved the meta-GGAs' change of gap, Fermi level and mass by at most 1%. For Al in 54 atoms of Si, a finer k-mesh moved HSE06's by 3%, 1% and under 1%. The array's shape matters. For 147 dopants in two shapes of cell, scaled to one concentration, r²SCAN's change of gap differed by a median of 0.012 eV (28% of it), and for one in ten by over 0.04 eV, or more than its own size. Between two shapes of cell, for 120 donors and acceptors in r²SCAN, the dopant's effect on the Fermi level differed by a median of 0.006 eV (2% of its depth), and for one in ten by over 0.04 eV (9%). Its effect on the mass differed by under 4% of the mass for nine in ten.", "HSE06, a screened hybrid": {"k_mesh": "2×2×2, shifted off Γ", "spin": "It was run without spin.", "outcome": "Each dopant gives 2 free holes to the host's valence band, or 1.5×10²¹ cm⁻³.", "undoped_gap_eV": 1.091, "gap_change_eV": -0.218, "conduction_edge": {"shift_eV": 0.082, "weight_kept_percent": 98, "on_the_dopant_percent": 0.8}, "valence_edge": {"shift_eV": 0.3, "weight_kept_percent": 85, "on_the_dopant_percent": 6.3, "split_between": [{"shift_eV": -0.679, "weight_percent": 14}, {"shift_eV": 0.3, "weight_percent": 85}]}, "next_valleys": [{"band": "conduction", "at": "L", "from_the_edge_when_undoped_eV": 0.427, "change_eV": 0.015}], "free_holes": {"undoped_in_a_uniform_background": {"gap_change_eV": -0.012, "optical_mass_in_electron_masses": 0.341, "unscreened_plasma_energy_eV": 2.43}, "undoped_with_rigid_bands": {"optical_mass_in_electron_masses": 0.344, "unscreened_plasma_energy_eV": 2.42, "states_at_the_fermi_level_per_eV_cm3": 5.4e+21}}, "band_at_the_fermi_surface": {"slope_over_the_undoped_band's": 0.98, "at_each_pair_of_k_points": [0.98, 0.98, 0.98], "with_only_the_seven_nearest_put_down_to_the_array": 0.9, "with_the_array's_own_slowing": 0.85, "weight_kept_percent": 70, "on_the_dopant_percent": 8.8, "mostly_in_its_shell": "p", "on_the_replaced_atom_when_undoped_percent": 1.9}, "scattering_potential_for_holes_eV_ang3": 160.0, "notes": ["At some of the sampled k-points the unfolded band isn't well defined, and the values rest on the others.", "The dopant's effect on the Fermi level's depth is uncertain, as another method's note shows."]}, "r²SCAN, a meta-GGA": {"k_mesh": "6×6×6, shifted off Γ", "spin": "It was run without spin.", "outcome": "Each dopant gives 2 free holes to the host's valence band, or 1.5×10²¹ cm⁻³.", "undoped_gap_eV": 0.774, "gap_change_eV": -0.164, "conduction_edge": {"shift_eV": 0.086, "weight_kept_percent": 98, "on_the_dopant_percent": 0.8}, "valence_edge": {"shift_eV": 0.251, "weight_kept_percent": 85, "on_the_dopant_percent": 6.6, "split_between": [{"shift_eV": -0.673, "weight_percent": 13}, {"shift_eV": 0.251, "weight_percent": 85}]}, "next_valleys": [{"band": "conduction", "at": "L", "from_the_edge_when_undoped_eV": 0.421, "change_eV": 0.012}], "free_holes": {"undoped_in_a_uniform_background": {"gap_change_eV": 0.032, "optical_mass_in_electron_masses": 0.345, "unscreened_plasma_energy_eV": 2.42}, "undoped_with_rigid_bands": {"optical_mass_in_electron_masses": 0.342, "unscreened_plasma_energy_eV": 2.43, "states_at_the_fermi_level_per_eV_cm3": 5.5e+21}, "rigid_bands'_change_with_spin_orbit_coupling": {"fermi_level's_depth_eV": 0.056, "optical_mass_percent": 6}}, "band_at_the_fermi_surface": {"slope_over_the_undoped_band's": 0.96, "at_each_pair_of_k_points": [0.96, 0.96, 0.96], "with_only_the_seven_nearest_put_down_to_the_array": 0.89, "with_the_array's_own_slowing": 0.84, "weight_kept_percent": 70, "on_the_dopant_percent": 9.4, "mostly_in_its_shell": "p", "on_the_replaced_atom_when_undoped_percent": 1.9}, "scattering_potential_for_holes_eV_ang3": 140.0, "notes": ["At some of the sampled k-points the unfolded band isn't well defined, and the values rest on the others.", "The dopant's effect on the Fermi level's depth is uncertain. Against the uniform background it's -0.04 eV by the sampled k-points, but -0.09 eV by the two cells' own k-meshes, of a depth of 0.41 eV."]}, "TASK, a meta-GGA made for band gaps": {"k_mesh": "6×6×6, shifted off Γ", "spin": "It was run without spin.", "outcome": "Each dopant gives 2 free holes to the host's valence band, or 1.5×10²¹ cm⁻³.", "undoped_gap_eV": 1.106, "gap_change_eV": -0.185, "conduction_edge": {"shift_eV": 0.093, "weight_kept_percent": 98, "on_the_dopant_percent": 0.8}, "valence_edge": {"shift_eV": 0.278, "weight_kept_percent": 86, "on_the_dopant_percent": 6.9, "split_between": [{"shift_eV": -0.75, "weight_percent": 13}, {"shift_eV": 0.278, "weight_percent": 86}]}, "next_valleys": [{"band": "conduction", "at": "L", "from_the_edge_when_undoped_eV": 0.541, "change_eV": 0.012}], "free_holes": {"undoped_in_a_uniform_background": {"gap_change_eV": 0.035, "optical_mass_in_electron_masses": 0.319, "unscreened_plasma_energy_eV": 2.52}, "undoped_with_rigid_bands": {"optical_mass_in_electron_masses": 0.317, "unscreened_plasma_energy_eV": 2.52, "states_at_the_fermi_level_per_eV_cm3": 5e+21}}, "band_at_the_fermi_surface": {"slope_over_the_undoped_band's": 0.96, "at_each_pair_of_k_points": [1.0, 0.95, 0.95, 0.95], "with_only_the_seven_nearest_put_down_to_the_array": 0.86, "with_the_array's_own_slowing": 0.8, "weight_kept_percent": 63, "on_the_dopant_percent": 11.0, "mostly_in_its_shell": "p", "on_the_replaced_atom_when_undoped_percent": 1.9}, "scattering_potential_for_holes_eV_ang3": 160.0, "notes": ["The dopant's effect on the Fermi level's depth is uncertain. Against the uniform background it's -0.07 eV by the sampled k-points, but -0.11 eV by the two cells' own k-meshes, of a depth of 0.43 eV.", "The mass with the dopant is rough, and may change much with the cell, since the band keeps only 63% of its weight at the sampled k-points."]}, "LAK, a meta-GGA made for gaps and bonding": {"k_mesh": "6×6×6, shifted off Γ", "spin": "It was run without spin.", "outcome": "Each dopant gives 2 free holes to the host's valence band, or 1.5×10²¹ cm⁻³.", "undoped_gap_eV": 1.112, "gap_change_eV": -0.18, "conduction_edge": {"shift_eV": 0.089, "weight_kept_percent": 98, "on_the_dopant_percent": 0.8}, "valence_edge": {"shift_eV": 0.269, "weight_kept_percent": 84, "on_the_dopant_percent": 7.4, "split_between": [{"shift_eV": -0.636, "weight_percent": 15}, {"shift_eV": 0.269, "weight_percent": 83}]}, "next_valleys": [{"band": "conduction", "at": "L", "from_the_edge_when_undoped_eV": 0.451, "change_eV": 0.012}], "free_holes": {"undoped_in_a_uniform_background": {"gap_change_eV": 0.03, "optical_mass_in_electron_masses": 0.361, "unscreened_plasma_energy_eV": 2.36}, "undoped_with_rigid_bands": {"optical_mass_in_electron_masses": 0.359, "unscreened_plasma_energy_eV": 2.37, "states_at_the_fermi_level_per_eV_cm3": 5.6e+21}}, "band_at_the_fermi_surface": {"slope_over_the_undoped_band's": 0.94, "at_each_pair_of_k_points": [0.94, 0.94, 0.94], "with_only_the_seven_nearest_put_down_to_the_array": 0.86, "with_the_array's_own_slowing": 0.81, "weight_kept_percent": 67, "on_the_dopant_percent": 11.0, "mostly_in_its_shell": "p", "on_the_replaced_atom_when_undoped_percent": 1.8}, "scattering_potential_for_holes_eV_ang3": 150.0, "notes": ["At some of the sampled k-points the unfolded band isn't well defined, and the values rest on the others.", "The dopant's effect on the Fermi level's depth is uncertain. Against the uniform background it's -0.05 eV by the sampled k-points, but -0.10 eV by the two cells' own k-meshes, of a depth of 0.39 eV.", "The mass with the dopant is rough, and may change much with the cell, since the band keeps only 67% of its weight at the sampled k-points."]}}, "run_times": ["PBEsol relaxation of a doped cell in VASP, 6 runs (64 atoms): 210 to 411 s each on 8 vCPUs (AMD EPYC, Intel Xeon).", "r²SCAN relaxation of a doped cell in VASP (64 atoms): 484 s on 16 vCPUs (AMD EPYC).", "r²SCAN relaxation of a doped cell in VASP (64 atoms): 1,104 s on 32 vCPUs (AMD EPYC).", "r²SCAN bands of the doped cell in VASP (64 atoms): 515 s on 32 vCPUs (AMD EPYC).", "r²SCAN stress of the doped cell in VASP (64 atoms): 667 s on 16 vCPUs (Intel Xeon).", "r²SCAN stress of the undoped cell in VASP (64 atoms): 699 s on 16 vCPUs (AMD EPYC).", "r²SCAN bands of the undoped cell in VASP (64 atoms): 422 s on 32 vCPUs (AMD EPYC).", "r²SCAN bands of the undoped cell with carriers in a uniform background in VASP (64 atoms): 381 s on 32 vCPUs (Intel Xeon).", "TASK bands of the doped cell in VASP (64 atoms): 578 s on 32 vCPUs (AMD EPYC).", "TASK bands of the undoped cell in VASP (64 atoms): 477 s on 32 vCPUs (Intel Xeon).", "TASK bands of the undoped cell with carriers in a uniform background in VASP (64 atoms): 484 s on 32 vCPUs (Intel Xeon).", "LAK bands of the doped cell in VASP (64 atoms): 309 s on 32 vCPUs (AMD EPYC).", "LAK bands of the undoped cell in VASP (64 atoms): 461 s on 32 vCPUs (AMD EPYC).", "LAK bands of the undoped cell with carriers in a uniform background in VASP (64 atoms): 417 s on 32 vCPUs (Intel Xeon).", "HSE06 bands of the doped cell in VASP (64 atoms): 1,659 s on 32 vCPUs (Intel Xeon).", "HSE06 bands of the undoped cell in VASP (64 atoms): 1,542 s on 32 vCPUs (AMD EPYC).", "HSE06 bands of the undoped cell with carriers in a uniform background in VASP (64 atoms): 1,637 s on 32 vCPUs (AMD EPYC)."]}